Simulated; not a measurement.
{"formula": "Ba3Cr2S6", "space_group": "R-3c", "property": "surface energy and band edges", "of": {"face": "(1 1 -2 0)", "termination": "2 Ba, with 2 S at 0.45 Å beneath it as cut"}, "method": {"name": "r²SCAN on a slab, with HSE06 for the band edges that are marked so", "program": "dft", "known_error": "Magnets with a gap are untested, and on ten faces of other crystals ionisation energies were on average 0.8 eV too low in r²SCAN and 0.4 eV off in HSE06, and up to 1.7 and 1.1 too low."}, "notes": ["The slab was started in the crystal's magnetic order, and no other was tried at the face.", "The moments are sizes, for each element's outermost atoms, however deep those lie. Each is within a sphere whose radius is about 0.4 of its atom's shortest bond, so a change in that bond at the face changes the value by that alone.", "The cut breaks 18.2 Ba–S (3.18 to 3.30 Å) bonds per nm², for the two new faces together.", "The slab's atoms weren't shaken in DFT, so any distortion that orders the orbitals at the face may have been missed. In our tests with a U on six faces whose ions have a choice of orbitals, shaking lowered two surface energies, by 12 and 23%.", "The slab is bare and stoichiometric. A learned potential (PET-OMat) chose its cut and starting positions, from which r²SCAN relaxed it, with its middle held. A reconstruction may have been missed.", "The remaining notes are on the crystal's structure and ground state.", "The measured crystal that matches it was made under high pressure, and may be only metastable at normal pressure.", "r²SCAN can choose the wrong magnetic order, or give one to a crystal that really has none."], "caution": "The crystal's structure or ground state is in some doubt; see the notes after the results.", "structure": {"cell": {"a": 11.91, "c": 12.81}, "sites": [["Ba", "18e", 0.3854, 0, 0.25], ["Cr", "6a", 0, 0, 0.25], ["Cr", "6b", 0, 0, 0], ["S", "36f", 0.0321, 0.1708, 0.3784]], "relaxed_in": "r²SCAN", "starting_structure": "a measured one from the Crystallography Open Database", "slab": {"atoms": 66, "thickness_A": 17.9, "surface_cell": {"a": 8.09, "b": 10.96, "gamma": 97.0}}}, "values": {"surface_energy_J_per_m2": 0.6, "ionisation_energy_eV": 3.38, "electron_affinity_eV": 2.09, "ionisation_energy_hse06_eV": 3.88, "electron_affinity_hse06_eV": 1.77, "gap_at_face_eV": 1.29, "tensile_surface_stress_averaged_over_directions_N_per_m": 0.9, "outer_atoms_move_out_from_slab_middle_A": {"Ba": -0.23}, "moment_within_spheres_of_topmost_atoms_μB": {"Cr": 2.75}, "their_moment_within_spheres_in_the_crystal_μB": {"Cr": 2.75}}, "ground_state": {"method": "r²SCAN", "program": "dft", "energy_above_hull_meV_per_atom": 26, "magnetic_order": "ferrimagnetic"}, "notes_on_the_results": {"notes": ["The remaining notes are on the crystal's structure and ground state.", "Without a U, the gap in r²SCAN of a compound with moments on an open d shell can be several times too narrow."]}, "run_times": {"this_property": ["The learned potential PET-OMat, first guess at the structure, which DFT may not use (22 atoms): 10 s on 4 vCPUs (AMD EPYC).", "The learned potential PET-OMat, screening and relaxations of candidate slabs, 4 runs: from 78 s (at most 96 atoms, 1 face) to 4.7 min (at most 96 atoms, 12 faces) on 16 vCPUs (AMD EPYC), summing to 11 min.", "r²SCAN relaxation in a fixed cell, 9 runs (spin-polarised, cell with vacuum): from 33 s (44 atoms, 4 k-points, 4 steps) to 15 min (88 atoms, 15 k-points, 11 steps) on 16 vCPUs, summing to 41 min.", "r²SCAN relaxation in a fixed cell (132 atoms, 15 k-points, spin-polarised, cell with vacuum, 9 steps): 22 min on 32 vCPUs (Intel Xeon).", "r²SCAN single point, 23 runs (spin-polarised): from 31 s (44 atoms, 4 k-points, cell with vacuum) to 16 min (132 atoms, 28 k-points, cell with vacuum) on 16 vCPUs, summing to 1.7 h.", "r²SCAN single point, 3 runs (22 atoms, spin-polarised): from 20 s (3×3×3 k-mesh) to 25 s (30 k-points) on 4 vCPUs, summing to 70 s.", "r²SCAN single point with band energies, 2 runs (66 atoms, bands at 17 k-points, spin-polarised, cell with vacuum): 4.1 min (6 k-points) and 6.4 min (12 k-points) on 16 vCPUs (Intel Xeon).", "r²SCAN single point with band energies (22 atoms, 3×3×3 k-mesh, bands at 1 k-point, spin-polarised): 13 s on 4 vCPUs (AMD EPYC).", "HSE06 single point with band energies (22 atoms, 3×3×3 k-mesh, bands at 1 k-point, spin-polarised): 73 s on 16 vCPUs (AMD EPYC).", "HSE06 single point, 3 runs (44 atoms, spin-polarised, cell with vacuum): from 3.9 min to 5.0 min (both of those: 4 k-points) on 16 vCPUs, summing to 13 min.", "HSE06 single point (88 atoms, 6 k-points, spin-polarised, cell with vacuum): 9.2 min on 32 vCPUs (AMD EPYC).", "Together these used 65 vCPU-hours.", "These runs were for 6 cuts of its faces together."]}}